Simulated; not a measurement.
{"series": "Crystals of Os with 1 ligand bound by 10 C", "what_changes": "the ligands, or the crystal's form", "about": "These values are gathered from the members' own records, and the series may have further members that aren't given here. A pair of members is compared in the methods that have both. The methods disagree on it if two put it in opposite orders, each by more than any stated margin, and it's otherwise too close to tell if one is within that margin. Signs are counted likewise. A percentage is null where the mean size is within the margin. Agreement between methods doesn't show that they're right.", "quantities": [{"quantity": "the static energy of sublimation, in kJ/mol", "methods_and_checks": ["Plane-wave PAW DFT in VASP 6.6.1, at 520 eV, without spin–orbit coupling. rev-vdW-DF2 relaxed the crystal, with its cell and in its starting symmetry unless a mode at Γ proved clearly unstable, and the free molecule. r²SCAN-D4, r²SCAN+rVV10 and, in all but the dearest crystals, PBE0-D4 are single points on those structures. The compound is taken to stay this crystal and to evaporate whole: melting, other crystal forms, the loss of a ligand and decomposition weren't calculated, so a value doesn't show that it can be sublimed. In a check against measurements, rev-vdW-DF2 met our marks for enthalpies and temperatures, but missed our mark for changes between like compounds. They're mostly halides, carbonyls, cyclopentadienyls and β-diketonates, with no amide or alkoxide. Some vibrations, single points and gases' shapes were redone after its first scores. On 69 measured crystals the enthalpy's mean error was 13% in rev-vdW-DF2, 13% in r²SCAN-D4, 19% in r²SCAN+rVV10 and 11% in PBE0-D4, with biases of +8%, +3%, +17% and +3%. Part of that is the measurements', as two of one compound differ by 13% on average, in the 39 that have several. In rev-vdW-DF2 the change between 92 like pairs was off by 14 kJ/mol (81% of its mean size), with the right sign in 40 of the 53 changes of 10 kJ/mol or more. On 29, the kelvins at which a measured pressure is reached were off by 8%, 12%, 8% and 12%, in that order of methods, and the pressures by a mean 1.0, 1.6, 1.0 and 1.7 powers of ten. For the 16 metal-organics, hypothetical packings included, log10 of the calculated pressure over the measured one averaged +1.2, +1.9, +0.1 and +2.4, and 9 M(acac)3's entropies of sublimation were 12 to 20% too high, which r²SCAN+rVV10's high enthalpies offset. Hypothetical packings were off by 24% in 25 enthalpies and 15% in 6 temperatures, in rev-vdW-DF2. The worst temperature, ZrBr4's, was off by -44%."], "members": [{"member": "Os(C16H20) (C16H20 is CC(C)(c1ccc[cH-]1)C(C)(C)c1ccc[cH-]1) in P2_1/c, hypothetical, packed as its analogue in COD 4111376", "rev-vdW-DF2": 114.5, "r²SCAN-D4": 101.6, "r²SCAN+rVV10": 119.1, "PBE0-D4": 99.2}, {"member": "Os(C14H20Si2) (C14H20Si2 is C[Si](C)(c1ccc[cH-]1)[Si](C)(C)[c-]1cccc1) in P2_1/c, COD 4335650", "rev-vdW-DF2": 118.2, "r²SCAN-D4": 106.8, "r²SCAN+rVV10": 121.1, "PBE0-D4": 108.3}, {"member": "Os(C20H28) (C20H28 is CC(C)(C)C([c-]1cccc1)C([c-]1cccc1)C(C)(C)C) in Pbca, hypothetical, packed as its analogue in COD 4101880", "rev-vdW-DF2": 131.6, "r²SCAN-D4": 116.1, "r²SCAN+rVV10": 137.3, "PBE0-D4": 111.5}], "agreement": {"margin": 2.0, "all methods": {"on_each_member's_sign": {"agree": 3, "disagree": 0}, "on_each_pair's_order": {"agree": 2, "disagree": 0, "too_close_to_tell": 1}}, "r²SCAN-D4 against rev-vdW-DF2": {"on_each_member's_sign": {"agree": 3, "disagree": 0}, "on_each_pair's_order": {"agree": 3, "disagree": 0}, "mean_difference": -13.3, "mean_absolute_difference_as_percent_of_the_mean_size": 10.9, "mean_absolute_difference_in_changes_between_members_as_percent_of_their_mean_size": 24.0}, "r²SCAN+rVV10 against rev-vdW-DF2": {"on_each_member's_sign": {"agree": 3, "disagree": 0}, "on_each_pair's_order": {"agree": 2, "disagree": 0, "too_close_to_tell": 1}, "mean_difference": 4.4, "mean_absolute_difference_as_percent_of_the_mean_size": 3.6, "mean_absolute_difference_in_changes_between_members_as_percent_of_their_mean_size": 16.4}, "PBE0-D4 against rev-vdW-DF2": {"on_each_member's_sign": {"agree": 3, "disagree": 0}, "on_each_pair's_order": {"agree": 3, "disagree": 0}, "mean_difference": -15.1, "mean_absolute_difference_as_percent_of_the_mean_size": 12.4, "mean_absolute_difference_in_changes_between_members_as_percent_of_their_mean_size": 59.6}}}]}